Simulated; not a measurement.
{"formula": "Ba2Ag2TeSeF2", "space_group": "P4mm", "property": "spin–orbit splittings at the band edges", "method": {"name": "r²SCAN with spin–orbit coupling", "program": "dft", "known_error": "In our tests on 11 semiconductors with no atom heavier than tellurium, r²SCAN's split-off energies were typically 5% under the measured ones (in Carrier and Wei, arXiv:cond-mat/0403409), while its gaps are usually too narrow, and its spin splittings have had only one test against measurement (Sakano et al., arXiv:1205.3005)."}, "notes": ["The bands, and so the gap, were made self-consistent with spin–orbit coupling, with no atom moved.", "The remaining notes are on the crystal's structure and ground state.", "r²SCAN puts Cu's and Ag's filled d levels too high, so such a compound's gap is typically 0.6 to 1.1 eV too narrow, and can close.", "With spin–orbit coupling a gap in r²SCAN is usually too narrow, so it needn't be nearer the real one than the gap without."], "values": {"r²SCAN_gap_without_the_coupling_eV": 1.8, "r²SCAN_gap_with_the_coupling_eV": 1.64, "valence_top_at": "Γ", "conduction_bottom_at": "Γ", "valence_spin_splitting_meV": 0, "valence_spin_splitting_coefficient_α_eV_Å": 0.07, "conduction_spin_splitting_meV": 0, "conduction_spin_splitting_coefficient_α_eV_Å": "under 0.05"}, "structure": {"cell": {"a": 4.449, "c": 9.616}, "sites": [["Ag", "2c", 0.5, 0, 0], ["Ba", "1a", 0, 0, 0.3269], ["Ba", "1b", 0.5, 0.5, 0.6307], ["Te", "1a", 0, 0, 0.8102], ["Se", "1b", 0.5, 0.5, 0.1773], ["F", "2c", 0.5, 0, 0.4818]], "relaxed_in": "r²SCAN", "starting_structure": "a calculated one from the Open Quantum Materials Database"}, "ground_state": {"method": "r²SCAN", "program": "dft", "energy_above_hull_meV_per_atom": 4, "magnetic_order": "none"}, "notes_on_the_results": {"notes": ["Without the coupling, neither edge is a threefold level that lies clear of the other bands, so no split-off energy is given.", "Spins at the valence edge: the band's two branches lie within 1 meV of each other. Near Γ they part by 2αk, with a linear coefficient α of 0.07 eV Å across [0 0 1] and next to nothing along it. The two branches carry next to no spin.", "Spins at the conduction edge: the band's two branches lie within 1 meV of each other. Near Γ they have no splitting that is linear in k, or one with a coefficient under 0.05 eV Å. The fit gives about 0.035, which is too small to be resolved here."]}, "run_times": {"this_property": ["r²SCAN+SOC single point with band energies (8 atoms, 75 k-points, with a search for the band edges over many further k-points): 37 s on 16 vCPUs (AMD EPYC)."]}}